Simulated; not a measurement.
{"formula": "AgMgVO4", "space_group": "Pnma", "property": "point defect", "of": {"defect": "Ag on Mg's site"}, "method": {"name": "HSE06 supercell at one k-point, with the atoms held where r²SCAN left them after a search in PBEsol, and corrected for its size", "program": "VASP 6.6.1, with our DFT code for the band gap and the permittivities, and pydefect 0.10.1 for the correction", "known_error": "This sort of defect wasn't checked systematically, but donors' levels deeper than 0.1 eV were 0.3 eV from measured ones on average, and anion vacancies' 0.5 eV."}, "notes": ["Charges from +1 to −3 were calculated, in a supercell of 112 atoms whose images lie 11.6 Å apart. There, at one mean-value k-point, away from Γ, VASP relaxed 16 defect structures with PBEsol, and then, with r²SCAN, the best at each charge that the defect held. A relaxation stops, often at its first step in the second functional, once it is predicted to gain under 4 meV more in the first or 8 meV in the second, and that gain is counted. One that runs out of steps may have up to 50 meV left. The size correction (after Kumagai and Oba) uses a static permittivity of 13 to 30 by axis.", "Where Ag has a partly filled d or f shell, its levels are less sure, since its structures and spins come from semilocal functionals, and a hybrid too can misplace such a shell.", "Each charge's spin was chosen at a k-point that splits degenerate levels, and in PBEsol unless another came close there, so a higher one may be the true one. Only the nearest neighbours are listed, so longer bonds may be left out.", "The remaining notes are on the crystal's structure and ground state.", "r²SCAN puts Cu's and Ag's filled d levels too high, so such a compound's gap is typically 0.8 to 1.5 eV too narrow, and can close."], "caution": "Some of these results are doubtful; see the notes after them.", "values": {"host_band_gap_eV": 3.82, "stable_charges": [1, 0, -1], "transition_levels": [{"charges": "+1/0", "above_valence_band_eV": 0.07, "below_conduction_band_eV": 3.75}, {"charges": "0/-1", "above_valence_band_eV": 1.02, "below_conduction_band_eV": 2.79}]}, "structure": {"cell": {"a": 9.408, "b": 6.705, "c": 5.315}, "sites": [["Ag", "4c", 0.1507, 0.25, 0.4973], ["Mg", "4a", 0, 0, 0], ["V", "4c", 0.3218, 0.25, 0.023], ["O", "4c", 0.1348, 0.25, 0.0584], ["O", "4c", 0.3841, 0.25, 0.7141], ["O", "8d", 0.1144, 0.5516, 0.6833]], "relaxed_in": "r²SCAN", "starting_structure": "a calculated one from the Materials Project"}, "ground_state": {"method": "r²SCAN", "program": "our DFT code", "energy_above_hull_meV_per_atom": 11, "magnetic_order": "none"}, "notes_on_the_results": {"notes": ["VASP then ran HSE06 on three of the defect's structures and on the perfect cell, with the atoms held. Those are the states that were stable in r²SCAN or might become so, with any other spin that lay lowest in PBEsol but that neither of the two could hold, and the hybrid hasn't tested any other charge. The valence-band top is the perfect cell's highest level, moved by r²SCAN's step from its k-point to the true top, and the gap of 3.8 eV is HSE06's by our DFT code.", "As the Fermi level rises through the gap, the defect's charge goes from +1 to 0, then −1. (+1/0) lies 0.07 eV above the valence-band top and 3.75 eV below the conduction-band bottom. (0/−1) lies 1.02 eV above the valence-band top and 2.79 eV below the conduction-band bottom.", "Counting from the valence-band top, the study from r²SCAN's energies, in the same gap, has (+1/0) at 0.65 eV; (0/−1) at 1.27 eV.", "At a charge of −1, it has 6 O at 2.25 to 2.58 Å, where Mg had 6 O at 2.03 to 2.30 Å. At a charge of 0, with one unpaired electron and 51% of the atoms' spin on one Ag, it has 4 O at 2.10 to 2.22 Å, where Mg had 6 O at 2.03 to 2.30 Å (of which 2 O are now 2.58 Å away). At a charge of +1, it has 4 O at 2.04 to 2.13 Å, where Mg had 6 O at 2.03 to 2.30 Å (of which 2 O are now 2.58 Å away).", "At a charge of +1, HSE06 leaves a force of 0.9 eV/Å, net of any in the perfect cell, on an atom, so that state might gain up to some tenths of an eV by relaxing.", "The level (+1/0) lies so near the valence-band top that the charge +1 may not be stable. In such a compound of V, HSE06's gap may be too wide as well as too narrow, and the levels' depths err with it."]}, "run_times": {"this_property": ["Our DFT code, r²SCAN single point (28 atoms, 36 k-points): 16 s on 4 vCPUs (AMD EPYC).", "Our DFT code, HSE06 single point with band energies (28 atoms, 32 k-points, bands at 3 k-points): 2.3 min on 16 vCPUs (AMD EPYC).", "Our DFT code, r²SCAN single point with band energies (28 atoms, 64 k-points, bands at 4 k-points): 22 s on 4 vCPUs (AMD EPYC).", "Our DFT code, r²SCAN DFPT Γ-point phonons, permittivity and Born charges with their ground state (28 atoms, 48 k-points, further k-points of its own for the field's response): 2.2 min on 16 vCPUs (AMD EPYC).", "pydefect, finite-size charge corrections, 17 runs: 2 to 3 s each on 4 vCPUs (AMD EPYC), summing to 49 s.", "Its runs, timed or not, include those on the perfect crystal, and the semilocal search for the defect's structures."]}}